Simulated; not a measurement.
{"step": "CH3CH2CH2CH2* → CH3CH2CH2CH* + H*", "face": "RuAl(100)", "about": "Part of a network of reactions for the thermal atomic layer deposition of RuAl on itself. The slab was cut from the crystal at rev-vdW-DF2's lattice (a = 2.993 Å), and is 8.8 Å thick, with its lowest 57% of atoms held and Al outermost. In rev-vdW-DF2 it had the lowest surface energy of 8 endings of 5 low-index faces that aren't polar, each in its smallest cell, at chemical potentials midway between those of the film's equilibria with its two neighbouring solids. In rev-vdW-DF2's tests of this slab with Cl, CO and an adatom, a finer k-mesh than the energies' moved an energy of adsorption by up to 0.02 eV (0.9%), a wider cell (where the site was the same) by 0.02 eV (0.9%), and more held layers by 0.02 eV (1.2%), where the percentages are of those energies' mean size.", "method": "Plane-wave PAW DFT in our DFT code. rev-vdW-DF2 made the structures and vibrations, from starts that learned potentials proposed, and r²SCAN+rVV10, optB88-vdW and RPBE are single points on those structures. optB88-vdW is close kin to rev-vdW-DF2, so their agreement shows little, and RPBE has no dispersion, so it binds large fragments too weakly. A star marks what is adsorbed. Each fragment is alone in its cell on a clean face, where a film that grows is crowded and rough. Energies are electronic, with no zero-point energy unless they say so. The slab is Al48Ru36, with its lowest 48 atoms held, in a cell of 1.07 nm² by 27.5 Å, with a dipole correction. Its k-mesh is 2×2 shifted for structures and 3×3 for energies, which are extrapolated from a Gaussian smearing of 0.2 eV. Each energy had a search for lower electronic states. rev-vdW-DF2's also tested for a magnet, and the other methods have spin only where it found one. Wavenumbers are with the slab held still, so by the reduced mass the stretch of a bond to one of its atoms is too low, by up to about half where that atom is much the lighter. Reactants and products are each at their lowest found, and apart, from runs that aren't among those timed here. Atoms count as bonded within 1.22 times the sum of their covalent radii plus 0.1 Å, and hollows of different stacking aren't told apart.", "search": "The learned potential PET-MAD began 18 scans and 40 guesses with the bonds half made, and refined the lowest, which it also tried at 24 other places. Another learned potential climbed from 32 copies of the lowest tops. DFT tried 4 of the lowest paths, and a lower one may exist. Moves between sites and conformers are taken to be faster than the step. One calculator jumped between all these structures, which is the likely cause of any warning on its trajectory's energy.", "known_errors": ["Against 15 barriers of small molecules on Ru, Rh, Ir and NiAl, derived from measurements (three are those of functionals that match molecular beams, one of them RPBE), the mean absolute error was 0.41 eV (46% of the mean size) in rev-vdW-DF2, 0.50 (55%) in r²SCAN+rVV10, 0.35 (39%) in optB88-vdW and 0.16 (18%) in RPBE. On average rev-vdW-DF2 put the 7 from the gas 0.56 eV (77%) too low, the 5 splittings on the surface 0.29 eV (31%) too low and the 3 recombinations 0.28 eV (22%) too high. In rev-vdW-DF2, 29 differences between them of over 0.2 eV (0.87 on average) were 58% off, and 86% had the right sign. So rev-vdW-DF2 missed our pass mark (0.2 eV and 25%, with differences under 50% off and 85% right in sign). RPBE met it. Trends between faces are barely tested. No measured case had a halogen, a precursor or a large ligand, or was on Mo or a silicide.", "A random 162 steps were searched again on PET-MAD alone, about three times as hard and from another seed. In rev-vdW-DF2 its top was over 0.1 eV lower (about 14% of a typical barrier) in 24, and that much higher in 11. Only 10 of the lower ones were converged saddles that lead to the products, and those were at most 0.5 eV lower.", "As a test of the program alone, VASP made r²SCAN+rVV10 single points on the same structures for 1099 steps of smaller fragments without spin. Its barriers differed from our DFT code's by a mean 0.004 eV (0.6% of their mean size), and by at most 0.03."], "outcome": "The top is a saddle that was converged on DFT's forces, with a negative curvature along its mode. DFT relaxations from its two sides gave the structures before and after it. Those could stop at 0.05 eV/Å, so either may be a shelf and no true minimum.", "top_above_the_reactants_eV": {"rev-vdW-DF2": 1.85, "r²SCAN+rVV10": 1.91, "optB88-vdW": 1.95, "RPBE": 1.95, "range": "0.10 eV, 5% of their mean size (0.10 eV without RPBE)"}, "reaction_energy_eV": {"rev-vdW-DF2": 0.82, "r²SCAN+rVV10": 1.07, "optB88-vdW": 0.75, "RPBE": 0.75, "range": "0.32 eV, 38% of their mean size (0.32 eV without RPBE)", "signs": "agree"}, "rates": {"about": "By transition-state theory, at kT/h over the highest in free energy of the top and the two sides, with no tunnelling, diffusion or count of equivalent paths. Where two fragments meet, a constant is per site, and is to be multiplied by both coverages. The adsorbate's atoms vibrate harmonically on a rigid slab, with imaginary modes and those under 50 cm⁻¹ raised to that, which understates the entropy of what is loosely bound.", "°C": [200, 300, 400], "forward": {"rev-vdW-DF2_zero_point_change_to_the_top_eV": -0.18, "rev-vdW-DF2_prefactor_over_the_top_at_300_°C_per_s": "4.7e+12", "log10_rate_constant_per_s": {"rev-vdW-DF2": [-5.3, -2.1, 0.2], "r²SCAN+rVV10": [-5.8, -2.6, -0.2], "optB88-vdW": [-6.3, -3.0, -0.6], "RPBE": [-6.3, -2.9, -0.6], "range": [1.0, 0.9, 0.8], "range_without_RPBE": [1.0, 0.9, 0.8]}}, "backward": {"rev-vdW-DF2_zero_point_change_to_the_top_eV": -0.05, "rev-vdW-DF2_prefactor_over_the_top_at_300_°C_per_s": "7.5e+12", "log10_rate_constant_per_s": {"rev-vdW-DF2": [2.3, 4.2, 5.5], "r²SCAN+rVV10": [4.4, 5.9, 7.0], "optB88-vdW": [0.5, 2.7, 4.2], "RPBE": [0.6, 2.7, 4.3], "range": [3.9, 3.2, 2.8], "range_without_RPBE": [3.9, 3.2, 2.8]}}}, "in_rev-vdW-DF2": {"apart": {"CH3CH2CH2CH2*": "C to 1 Al", "CH3CH2CH2CH*": "C to 2 Al", "H*": "H to 1 Al"}, "along_the_path": {"before": {"eV_against_the_top_on_the_structures_mesh": -1.77, "parting_C1–H2_Å": 1.11, "bonded": "C to 1 Al"}, "top": {"eV_against_the_top_on_the_structures_mesh": 0.0, "parting_C1–H2_Å": 1.53, "bonded": "C to 2 Al; H to 1 Al and 1 Ru"}, "after": {"eV_against_the_top_on_the_structures_mesh": -0.84, "parting_C1–H2_Å": 2.36, "bonded": "C to 2 Al; H to 1 Ru"}}, "at_the_top": {"bonds_to_the_slab_Å": {"C1–Al(s)": [2.02, 2.4], "H2–Al(s)": [1.83], "H2–Ru(s)": [1.91]}, "own_bonds_Å": {"C1–C4": 1.51, "C4–C7": 1.54, "C7–C10": 1.53}, "bader_charge_e": -1.25, "bader_charges_e": {"C1": -0.96, "C4": 0.05, "C7": 0.05, "C10": 0.03}, "work_function_eV": {"clean": 3.36, "with_it": 3.45}, "d_band_centre_of_the_bonded_atoms_when_clean_eV": -1.24, "largest_move_of_a_slab_atom_Å": 0.23, "wavenumbers_cm-1": "1271i 31 32 98 134 164 218 258 357 403 544 619 736 801 843 851 964 987 1056 1061 1118 1204 1243 1255 1286 1317 1357 1388 1409 1443 1449 2721 2834 2889 2899 2931 2934 2991 3002", "structure_Å": "C1 0.00 0.00 1.79; H2 -0.95 0.19 0.60; H3 0.54 -0.88 2.21; C4 -0.87 0.69 2.82; H5 -1.34 1.59 2.35; H6 -0.26 1.09 3.64; C7 -2.01 -0.17 3.40; H8 -2.64 0.46 4.06; H9 -2.67 -0.49 2.57; C10 -1.53 -1.40 4.16; H11 -0.87 -1.12 4.99; H12 -2.38 -1.97 4.57; H13 -0.97 -2.08 3.50; Al(s) 0.94 0.87 0.22; Al(s) -0.71 -1.56 0.11; Ru(s) -1.20 0.52 -1.26"}}, "run_times": ["a search for a fragment's poses with the learned potential PET-MAD (97 atoms): 551 s on 16 vCPUs (AMD EPYC).", "a search for a step's saddles with the learned potential PET-MAD (97 atoms): 1,609 s on 16 vCPUs (AMD EPYC).", "rev-vdW-DF2 search for a saddle and its ends in our DFT code, with the learned potential PET-MAD choosing the steps, 2 runs (97 atoms): 561 to 1,240 s each on 16 vCPUs (AMD EPYC).", "rev-vdW-DF2 relaxation of a slab in our DFT code (84 atoms): 28 s on 16 vCPUs (AMD EPYC).", "rev-vdW-DF2 single point on a slab in our DFT code, with a search for lower electronic states, 3 runs (84 to 97 atoms): 16 to 285 s each on 16 vCPUs (AMD EPYC).", "r²SCAN+rVV10 single point on a slab in our DFT code, with a search for lower electronic states, 2 runs (84 to 97 atoms): 105 to 182 s each on 16 vCPUs (AMD EPYC).", "optB88-vdW single point on a slab in our DFT code, with a search for lower electronic states, 2 runs (84 to 97 atoms): 30 to 65 s each on 16 vCPUs (AMD EPYC).", "RPBE single point on a slab in our DFT code, with a search for lower electronic states, 2 runs (84 to 97 atoms): 25 to 42 s each on 16 vCPUs (AMD EPYC).", "searches for saddles and their ends with a learned potential, and not DFT (97 atoms): 19 s on one shared H100.", "rev-vdW-DF2 force constants of an adsorbate by finite differences in our DFT code, 3 runs (97 atoms): 419 to 647 s each on 16 vCPUs (AMD EPYC)."]}